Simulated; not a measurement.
{"formula": "GaAl2VO6", "space_group": "R3", "property": "effective masses", "method": {"name": "r²SCAN+U without spin–orbit coupling or phonons, as the bare bands' conductivity masses, averaged over each edge's carriers at 300 K", "program": "The DFT code and BoltzTraP2 26.3.1"}, "notes": ["A carrier's mass is the harmonic mean over directions.", "The distance to the next band is the least at one k-point, among the states within 0.1 eV of the edge.", "The masses are averaged over magnetic domains.", "The moments are held in their order, which a real crystal may have lost at 300 K. Another order, even of nearly the same energy, can halve or double a heavy mass.", "Values are capped at 50 mₑ. A heavier mass is only rough, and the interpolation's noise can make it far too light.", "These masses can depend strongly on the U, and with the same U two codes differed by a quarter in one of our tests. Real carriers in such a crystal may hop as small polarons, which are left out.", "The remaining notes are on the crystal's structure and ground state.", "In our tests on oxides, the gap in r²SCAN with a U missed measured ones by 0.5 eV on average, and was about as often too wide as too narrow.", "r²SCAN+U can choose the wrong magnetic order, or give one to a crystal that really has none."], "caution": "Some of these results are doubtful; see the notes after them.", "structure": {"cell": {"a": 4.907, "c": 13.226}, "sites": [["Ga", "3a", 0, 0, 0], ["Al", "3a", 0, 0, 0.2067], ["Al", "3a", 0, 0, 0.71], ["V", "3a", 0, 0, 0.5021], ["O", "9b", 0.0366, 0.6849, 0.2761], ["O", "9b", 0.0447, 0.353, 0.7755]], "relaxed_in": "r²SCAN+U (U = 1 eV on V)", "starting_structure": "a calculated one from the Alexandria database"}, "values": {"electron_mass_mₑ": 23, "electron_masses_by_direction_mₑ": {"in the ab plane": 18, "along c": "over 50"}, "electron_density_of_states_mass_mₑ": 12, "effective_density_of_conduction_states_at_300_K_per_cm3": 1.1e+21, "distance_to_the_next_conduction_band_of_its_spin_eV": 1.11, "hole_mass_mₑ": 9.2, "hole_masses_by_direction_mₑ": {"in the ab plane": 6.7, "along c": 38}, "hole_density_of_states_mass_mₑ": 11, "effective_density_of_valence_states_at_300_K_per_cm3": 9.7e+20, "distance_to_the_next_valence_band_of_its_spin_eV": 0.05}, "ground_state": {"method": "r²SCAN+U", "program": "dft", "energy_above_hull_meV_per_atom": 38, "magnetic_order": "antiferromagnetic"}, "notes_on_the_results": {"notes": ["Electrons: 17.8 mₑ in the ab plane and 50 along c, with a harmonic mean of 22.7. Their density-of-states mass, with all bands and valleys, is 12.1 mₑ. At the edge's own wavevector, the next band of its spin lies 1.13 eV higher. Among the states within 0.1 eV of the edge, that vertical distance falls to about 1.11 eV.", "The gap of these bands, 1.74 eV, is well under HSE06's, 3.33, but HSE06 can overstate the gaps of such compounds, so either may be the nearer.", "The magnetic cell is twice as large as the crystal's primitive cell. That folds the bands, so the next band can be the same one, brought from another wavevector."], "on_the_method": {"known_error": "We have no test on magnets or on bands as narrow as its electrons' and holes', whose masses depend strongly on the functional and the U, and whose real carriers often hop as small polarons."}}, "run_times": {"this_property": ["r²SCAN+U single point with band energies, 4 runs (20 atoms, 216 k-points, spin-polarised): from 42 s (bands at 141 k-points) to 67 s (bands at 320 k-points) on 16 vCPUs (AMD EPYC), summing to 4.0 min.", "BoltzTraP2, band interpolation and Boltzmann transport (20 atoms, 6 bands, 407 irreducible k-points): 5 s on 4 vCPUs (AMD EPYC).", "Together these used 64 vCPU-minutes."]}}